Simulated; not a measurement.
{"formula": "Sc4Ni3", "space_group": "C2/m", "property": "relaxed structure and formation energy", "method": {"name": "r²SCAN", "program": "dft", "known_error": "On alloys and other crystals with few anions or none in our tests, it missed measured formation enthalpies by 0.05 eV per atom and volumes by 1.5% on average. Its competing phases and elements may have used any of our builds. Put on one zero, their energies agreed within 0.13 meV per atom in nine of ten, but about one magnetic run in fifty ended in another state."}, "notes": ["A learned potential took the relaxation's first steps, and DFT finished it. No distortion of lower symmetry was looked for, except any that an order of spins or orbitals brings, so the crystal may be unstable against one.", "The hull is built from a list of measured and predicted phases of these elements, in the same method. Most of those were relaxed by a learned potential and then loosely by DFT, which in a few left the potential's cell as it was.", "In our tests the cohesive energies of 22 transition metals missed by 0.4 eV per atom on average, and a compound carries its elements' errors in proportion.", "The states at the Fermi level are averaged over about 0.1 eV.", "A label such as Sc1 counts that element's sites, in the structure's order.", "The formation energy is relative to hcp Sc (ferromagnetic in r²SCAN, unlike the real metal; the moments lower that metal by about 40 meV per Sc atom) and ferromagnetic fcc Ni.", "Our list of phases has no other structure of this formula, so none was compared."], "structure": {"cell": {"a": 12.579, "b": 4.223, "c": 5.025, "beta": 105.94}, "sites": [["Sc", "4i", 0.1577, 0, 0.7908], ["Sc", "4i", 0.4047, 0, 0.7269], ["Ni", "2a", 0, 0, 0], ["Ni", "4i", 0.2237, 0, 0.3302]], "relaxed_in": "r²SCAN", "before_relaxation": {"source": "a calculated one from the Alexandria database", "space_group": "C2/m", "cell": {"a": 12.585, "b": 4.224, "c": 5.106, "beta": 105.98}, "sites": [["Sc", "4i", 0.159, 0, 0.7937], ["Sc", "4i", 0.4079, 0, 0.7224], ["Ni", "2a", 0, 0, 0], ["Ni", "4i", 0.2237, 0, 0.3312]]}}, "values": {"formation_energy_eV_per_atom": -0.327, "energy_above_hull_meV_per_atom": 83, "cohesive_energy_eV_per_atom": 4.62, "band_gap_eV": 0.0, "states_at_fermi_level_per_eV_per_atom": 0.63, "unenhanced_sommerfeld_coefficient_mJ_per_K2_per_mol_of_atoms": 1.48, "density_g_per_cm3": 4.61, "volume_Å3_per_atom": 18.33, "magnetic_order": "none", "dimensions_of_bonding": 3, "is_polar": false, "nearest_neighbours_Å": {"Sc–Ni": 2.49}, "neighbours": {"Sc1": "5 Ni at 2.49 to 2.75 Å and 7 Sc at 3.21 to 3.46 Å", "Sc2": "5 Ni (1 at 2.58, 2 at 2.62 and 2 at 2.63 Å) and 6 Sc at 3.11 to 3.46 Å", "Ni1": "6 Sc (2 at 2.49 and 4 at 2.62 Å) and 2 Ni at 2.85 Å", "Ni2": "7 Sc at 2.58 to 2.75 Å and 3 Ni (2 at 2.68 and 1 at 2.85 Å)"}, "lowest_mixture_of_other_formulas": [{"formula": "ScNi", "space_group": "Pm-3m", "share_of_atoms": 0.571, "formation_energy_eV_per_atom": -0.466, "structure_is_from": "the Materials Project"}, {"formula": "Sc2Ni", "space_group": "Pnma", "share_of_atoms": 0.429, "formation_energy_eV_per_atom": -0.337, "structure_is_by_analogy": true}], "energy_above_that_mixture_meV_per_atom": 83}, "notes_on_the_results": {"notes": ["No lower state came from starting with parallel or opposed spins."]}, "run_times": {"relaxation_and_ground_state": ["The learned potential PET-OMat, first guess at the structure, which DFT may not use (7 atoms): 9 s on 4 vCPUs (Intel Xeon).", "r²SCAN single point, 9 runs (7 atoms): from 8 s (280 k-points, light settings) to 45 s (280 k-points, spin-polarised, light settings) on 4 vCPUs (Intel Xeon), summing to 3.7 min.", "r²SCAN single point, 3 runs: from 7 s (7 atoms, 720 k-points) to 14 s (14 atoms, 144 k-points, spin-polarised, light settings) on 16 vCPUs, summing to 31 s.", "r²SCAN relaxation (7 atoms, 315 k-points, 8 steps): 11 s on 16 vCPUs (AMD EPYC).", "r²SCAN single point with band energies (7 atoms, 384 k-points, bands at 432 k-points): 14 s on 16 vCPUs (Intel Xeon).", "Together these used 30 vCPU-minutes."]}}